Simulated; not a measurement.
{"formula": "NaLiPuCl5", "space_group": "C2/c", "property": "relaxed structure and formation energy", "method": {"name": "r²SCAN+rVV10", "program": "dft", "known_error": "On compounds of Pa to Cm in our tests, with or without rVV10, it missed over 50 measured formation enthalpies by 0.07 to 0.08 eV per atom and 147 volumes by 2.2% on average."}, "notes": ["A learned potential took the relaxation's first steps, and DFT finished it. No distortion of lower symmetry was looked for, except any that an order of spins or orbitals brings, so the crystal may be unstable against one.", "The values with spin–orbit coupling rest on a further run, with no atom moved and the spins started along c. All the others leave it out. With Pa to Cm we haven't tested the coupling's effect on the formation energy against measurement, and it can differ much between functionals and between programs.", "The hull is built from a list of measured and predicted phases of these elements, in the same method. Most of those were relaxed by a learned potential and then loosely by DFT, which in a few left the potential's cell as it was.", "In our tests the cohesive energies of Th to Cm missed by up to 1 eV per atom.", "The density takes Pu's mass number as 244.", "A label such as Cl1 counts that element's sites, in the structure's order.", "The formation energy is relative to bcc Na, bcc Li, distorted δ-Pu (not its usual form, antiferromagnetic in r²SCAN+rVV10, unlike the real metal) and Cl₂ molecules.", "Our list of phases has no other structure of this formula, so none was compared.", "A partly filled 5f shell has several states in r²SCAN, and a calculation can end in one that is up to 0.1 eV per atom above the lowest, with another gap and another ranking of the magnetic orders.", "The moments on plutonium are the spins alone, without the orbital moment, which opposes the spin and is usually as large or larger. The real moments on plutonium, and their order, may be quite different, or they may vanish. With five 5f electrons plutonium's real moment is about 1 μB at most, and with six it is zero, so a larger spin here doesn't mean a larger real moment.", "Plutonium has no stable isotope, so this crystal is radioactive.", "With spin–orbit coupling a gap in r²SCAN+rVV10 is usually too narrow, so it needn't be nearer the real one than the gap without.", "r²SCAN+rVV10 can choose the wrong magnetic order, or give one to a crystal that really has none."], "caution": "Some of these results are doubtful; see the notes after them.", "structure": {"cell": {"a": 8.336, "b": 11.643, "c": 9.644, "beta": 112.76}, "sites": [["Na", "4e", 0, 0.3736, 0.25], ["Li", "4e", 0, 0.6896, 0.25], ["Pu", "4a", 0, 0, 0], ["Cl", "4e", 0, 0.1148, 0.25], ["Cl", "8f", 0.1542, 0.191, 0.6513], ["Cl", "8f", 0.1676, 0.4359, 0.9431]], "relaxed_in": "r²SCAN+rVV10", "before_relaxation": {"source": "a calculated one from the Alexandria database", "space_group": "C2/c", "cell": {"a": 8.247, "b": 12.136, "c": 9.924, "beta": 111.63}, "sites": [["Na", "4e", 0, 0.3933, 0.25], ["Li", "4e", 0, 0.7006, 0.25], ["Pu", "4a", 0, 0, 0], ["Cl", "4e", 0, 0.0964, 0.25], ["Cl", "8f", 0.1592, 0.1826, 0.6492], ["Cl", "8f", 0.1672, 0.4268, 0.9352]]}}, "values": {"formation_energy_eV_per_atom": -2.247, "energy_above_hull_meV_per_atom": 78, "cohesive_energy_eV_per_atom": 3.87, "band_gap_eV": 0.95, "gap_is_direct": true, "least_direct_gap_eV": 0.95, "density_g_per_cm3": 3.47, "volume_Å3_per_atom": 26.97, "magnetic_order": "ferromagnetic", "kind_of_order_is_decided_in_this_method": false, "net_moment_μB_per_formula_unit": 5.0, "formation_energy_with_spin_orbit_eV_per_atom": -2.234, "band_gap_with_spin_orbit_eV": 0.82, "dimensions_of_bonding": 3, "is_polar": false, "nearest_neighbours_Å": {"Li–Cl": 2.33, "Pu–Cl": 2.7, "Na–Cl": 2.77}, "neighbours": {"Na": "5 Cl (2 at 2.77, 2 at 2.89 and 1 at 3.01 Å)", "Li": "4 Cl (2 at 2.33 and 2 at 2.35 Å) [LiCl₄ tetrahedron, angles 103 to 116°]", "Pu": "6 Cl (2 at 2.70, 2 at 2.71 and 2 at 2.76 Å) [PuCl₆ octahedron, angles 83 to 97°]", "Cl1": "2 Pu at 2.76 Å and 1 Na at 3.01 Å", "Cl2": "1 Li at 2.33 Å, 1 Pu at 2.70 Å and 1 Na at 2.77 Å", "Cl3": "1 Li at 2.35 Å, 1 Pu at 2.71 Å and 1 Na at 2.89 Å"}, "shortest_distances_of_other_pairs_Å": {"Na–Li": 3.68}, "lowest_mixture_of_other_formulas": [{"formula": "PuCl3", "space_group": "P6_3/m", "share_of_atoms": 0.5, "formation_energy_eV_per_atom": -2.514, "structure_is_from": "the Materials Project"}, {"formula": "LiCl", "space_group": "Fm-3m", "share_of_atoms": 0.25, "formation_energy_eV_per_atom": -2.126, "structure_is_from": "the Materials Project"}, {"formula": "NaCl", "space_group": "Fm-3m", "share_of_atoms": 0.25, "formation_energy_eV_per_atom": -2.147, "structure_is_from": "the Materials Project"}], "energy_above_that_mixture_meV_per_atom": 78}, "notes_on_the_results": {"notes": ["Through its 5 Cl, Na shares edges with 1 Li and 2 Pu, and corners with 2 Li and 2 Pu. Through its 4 Cl, Li shares an edge with 1 Na, and corners with 2 Na and 4 Pu. Through its 6 Cl, Pu shares edges with 2 Na, and corners with 2 Na, 4 Li and 2 Pu (Pu–Cl–Pu 122°).", "The magnetic order is undecided, since the lowest states are too close to rank with confidence.", "The band gap is direct, at the zone-boundary point k = (0, 1, 0). Both edges of the gap belong to the majority spin. The valence bands are as high at Γ, to within 0.01 eV. r²SCAN puts the filled 5f levels of plutonium too high and the empty ones too low, so the real gap may be much wider than r²SCAN's, as it was by 1.5 to 2 eV in our tests of three dioxides. Here k is in the reciprocal axes of the conventional cell."]}, "run_times": {"relaxation_and_ground_state": ["The learned potential PET-OMat, first guess at the structure, which DFT may not use (16 atoms): 9 s on 4 vCPUs (Intel Xeon).", "r²SCAN+rVV10 single point, 18 runs (spin-polarised): from 16 s (16 atoms, 48 k-points, light settings) to 9.4 min (64 atoms, 32 k-points) on 16 vCPUs, summing to 38 min.", "r²SCAN+rVV10 relaxation, 2 runs (16 atoms, spin-polarised): 40 s (45 k-points, 2 steps) and 4.7 min (24 k-points, 10 steps) on 16 vCPUs.", "r²SCAN+rVV10 single point with band energies, 3 runs (16 atoms, spin-polarised): from 47 s (128 k-points, bands at 10 k-points) to 64 s (30 k-points, bands at 11 k-points) on 16 vCPUs, summing to 2.9 min.", "r²SCAN+rVV10+SOC single point with band energies, 2 runs (16 atoms, 30 k-points): 5.3 min (bands at 11 k-points) and 15 min (with a search for the band edges over many further k-points) on 16 vCPUs (Intel Xeon).", "Together these used 18 vCPU-hours."]}}